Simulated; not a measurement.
{"formula": "La2ScSnC", "space_group": "P4/mmm", "property": "Bader charges", "method": {"name": "r²SCAN, with Bader's analysis of the density", "program": "our DFT code", "known_error": "In our tests on over 100 crystals, our DFT code's and VASP's mean charges of an element differed by 0.01 e in the median, and by about 0.3 e at most, in perchlorates, where our DFT code's match a calculation with all the electrons."}, "notes": ["A Bader charge is not an oxidation state: in a salt it's usually smaller, and in an alloy it also counts how the atoms share the space.", "Our own script averages the atoms' charges, and gives any maximum of the density on a bond between two like atoms of a non-metal or metalloid to those atoms.", "Electrons between the atoms, as in an electride, count as an atom's unless the density has a maximum there.", "The values leave out spin–orbit coupling."], "structure": {"cell": {"a": 5.25, "c": 4.615}, "sites": [["La", "2e", 0, 0.5, 0.5], ["Sc", "1a", 0, 0, 0], ["Sn", "1c", 0.5, 0.5, 0], ["C", "1b", 0, 0, 0.5]], "relaxed_in": "r²SCAN", "starting_structure": "a calculated one from the Alexandria database"}, "values": {"mean_charges_e": {"La": 1.37, "Sc": 1.46, "Sn": -2.01, "C": -2.18}, "mean_basin_volumes_Å3": {"La": 23.9, "Sc": 14.4, "Sn": 45.9, "C": 19.1}}, "ground_state": {"method": "r²SCAN", "program": "our DFT code", "energy_above_hull_meV_per_atom": 92, "magnetic_order": "none"}, "run_times": {"this_property": ["Our DFT code, r²SCAN single point with Bader charges (5 atoms, 686 k-points): 12 s on 4 vCPUs (AMD EPYC)."]}}